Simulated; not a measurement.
{"formula": "Na2UCl6", "space_group": "P4_2/mnm", "property": "effective masses", "method": {"name": "r²SCAN+U without spin–orbit coupling or phonons, as the bare bands' conductivity masses, averaged over each edge's carriers at 300 K", "program": "The DFT code and BoltzTraP2 26.3.1"}, "notes": ["A carrier's mass is the harmonic mean over directions.", "The distance to the next band is the least at one k-point, among the states within 0.1 eV of the edge.", "A density-of-states mass is that of one band with both spins which would hold as many carriers.", "Spin–orbit coupling splits a degenerate valence top, and can make the holes' density-of-states mass lighter.", "The moments are held in their order, which a real crystal may have lost at 300 K. Another order, even of nearly the same energy, can halve or double a heavy mass.", "Values are capped at 50 mₑ. A heavier mass is only rough, and the interpolation's noise can make it far too light.", "These masses can depend strongly on the U, and with the same U two codes differed by a quarter in one of our tests. Real carriers in such a crystal may hop as small polarons, which are left out.", "In reality an actinide's 5f bands are much changed by spin–orbit coupling and by correlation, which are left out, so the figures for any edge that is made of them are only a rough guide.", "The remaining notes are on the crystal's structure and ground state.", "The ground state's moments on uranium are the spins alone, without the orbital moments that spin–orbit coupling brings. The real moments on uranium, and their order, may be quite different, or they may vanish.", "In our tests on UO₂, CeO₂ and CeF₃, the gap in r²SCAN+U was about 1 to 3 eV too narrow (against the measured gaps in Chen and Kaltsoyannis, J. Phys. Chem. C 126, 11426, 2022; Lukens et al., Chemical Science, 2023; and Itoh et al., Journal of Luminescence, 2009).", "r²SCAN+U can choose the wrong magnetic order, or give one to a crystal that really has none."], "caution": "Some of these results are doubtful; see the notes after them.", "structure": {"cell": {"a": 6.48, "c": 12.299}, "sites": [["Na", "4e", 0, 0, 0.335], ["U", "2a", 0, 0, 0], ["Cl", "4f", 0.2892, 0.2892, 0], ["Cl", "8j", 0.3047, 0.3047, 0.3425]], "relaxed_in": "r²SCAN+U (U = 1 eV on uranium)", "starting_structure": "a calculated one from the Open Quantum Materials Database"}, "values": {"electron_mass_mₑ": "over 50", "electron_masses_by_direction_mₑ": {"in the ab plane": "over 50", "along c": "over 50"}, "electron_density_of_states_mass_mₑ": 15, "effective_density_of_conduction_states_at_300_K_per_cm3": 1.4e+21, "conduction_bottom_at": "Γ", "distance_to_the_next_conduction_band_of_its_spin_eV": 0.0, "distance_to_the_conduction_bottom_of_the_other_spin_eV": 0.93, "hole_mass_mₑ": 32, "hole_masses_by_direction_mₑ": {"in the ab plane": 21, "along c": "over 50"}, "hole_density_of_states_mass_mₑ": 14, "effective_density_of_valence_states_at_300_K_per_cm3": 1.3e+21, "valence_top_at": "M", "distance_to_the_next_valence_band_of_its_spin_eV": 0.0, "distance_to_the_valence_top_of_the_other_spin_eV": 1.18}, "ground_state": {"method": "r²SCAN+U", "program": "dft", "energy_above_hull_meV_per_atom": 0, "magnetic_order": "ferromagnetic", "kind_of_order_is_decided_in_this_method": false}, "notes_on_the_results": {"notes": ["Electrons, whose edge lies at Γ: 160 mₑ in the ab plane and 70 along c, with a harmonic mean of 110. Their density-of-states mass, that of one band with both spins which would hold as many carriers as all their valleys do, is 14.6 mₑ. At the edge's own wavevector, the next band of its spin lies 0.06 eV higher. Among the states within 0.1 eV of the edge, that vertical distance falls to zero. The other spin's edge lies about 0.93 eV higher.", "Holes, whose edge lies at M: 21.2 mₑ in the ab plane and over 1600 along c, with a harmonic mean of 31.6. Their density-of-states mass, that of one band with both spins which would hold as many carriers as all their valleys do, is 13.7 mₑ. Two bands of one spin meet at the edge, to within 5 meV. The other spin's edge lies about 1.18 eV lower.", "The gap of these bands, 1.85 eV, is well under HSE06's, 3.15, so their edges may be other states than the real ones, or have other shapes.", "The remaining notes are on the crystal's structure and ground state.", "The magnetic order is undecided, since the lowest states are too close to rank with confidence.", "An order of the f orbitals shifts atoms by up to 0.03 Å, which is averaged out in the structure that is given."], "on_the_method": {"known_error": "We have no test on magnets or on bands as narrow as its electrons' and holes', whose masses depend strongly on the functional and the U, and whose real carriers often hop as small polarons."}}, "run_times": {"this_property": ["r²SCAN+U single point with band energies, 5 runs (18 atoms, 72 k-points, spin-polarised): from 20 s (bands at 21 k-points) to 4.6 min (bands at 320 k-points) on 16 vCPUs, summing to 9.6 min.", "BoltzTraP2, band interpolation and Boltzmann transport (18 atoms, 9 bands, 70 irreducible k-points): 5 s on 4 vCPUs (AMD EPYC).", "Together these used 2.6 vCPU-hours."]}}